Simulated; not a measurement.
{"formula": "Li3Bi2NpSe6", "space_group": "C2/m", "property": "refractive index and optical absorption", "method": {"name": "r²SCAN by independent particles, moved to HSE06's gap, without excitons, local fields, phonons or spin–orbit coupling", "program": "dft", "known_error": "In our test on PbTe, whose gap spin–orbit coupling nearly closes, this method falsely made it a solar cell of 28% efficiency."}, "notes": ["In a magnet one shift for all transitions is crude, and those within an ion's own shell, which colour many such crystals, are missing. With Bi and Np, spin–orbit coupling could lower the edge by anything from almost nothing to about 1.2 eV, and no value from this spectrum is corrected for that. If p, d or f levels of Bi and Np form a band edge, spin–orbit coupling mixes them, which can brighten a weak or forbidden transition, though not one that parity forbids, and can shrink the spread between polarisations. r²SCAN misplaces the f levels of Np, so the transitions from or to them are unreliable.", "Spin–orbit coupling, which is left out, splits a partly filled f shell, and may change the gap and this spectrum markedly.", "The onsets share the error of HSE06's gap. We have no test on such magnets, and in our tests on four magnetic dioxides of actinides HSE06 missed the measured gap by 0.3 eV on average.", "The remaining notes are on the crystal's structure and ground state.", "A partly filled 5f shell has several states in r²SCAN, and a calculation can end in one that is up to 0.1 eV per atom above the lowest, with another gap and another ranking of the magnetic orders.", "The ground state's moments on neptunium are the spins alone, without the orbital moments that spin–orbit coupling brings. The real moments on neptunium, and their order, may be quite different, or they may vanish.", "r²SCAN puts the filled 5f levels of neptunium too high and the empty ones too low, so the real gap may be much wider than r²SCAN's.", "The ground state's band edges weren't searched for again with spin–orbit coupling, so its gap with that may be too wide. The ground state's two gaps alone don't show whether spin–orbit coupling has inverted the bands.", "With spin–orbit coupling a gap in r²SCAN is usually too narrow, unless the bands are inverted, so it needn't be nearer the real one than the gap without.", "r²SCAN can choose the wrong magnetic order, or give one to a crystal that really has none."], "caution": "Some of these results are doubtful; see the notes after them.", "structure": {"cell": {"a": 7.16, "b": 12.438, "c": 7.01, "beta": 109.56}, "sites": [["Li", "2a", 0, 0, 0], ["Li", "4g", 0, 0.3192, 0], ["Bi", "4h", 0, 0.1652, 0.5], ["Np", "2d", 0, 0.5, 0.5], ["Se", "4i", 0.2513, 0, 0.762], ["Se", "8j", 0.2477, 0.1666, 0.2391]], "relaxed_in": "r²SCAN", "starting_structure": "a calculated one from the Alexandria database"}, "values": {"refractive_index_at_long_wavelengths": 2.89, "electronic_permittivity": 8.36, "refractive_index_at_589_nm": 3.19, "refractive_index_at_589_nm_by_polarisation": {"perpendicular to the ab plane": 3.12, "along a": 3.22, "along b": 3.23}, "birefringence_at_long_wavelengths": 0.09, "birefringence_at_589_nm": 0.116, "abbe_number": null, "onset_of_direct_absorption_at_1_per_μm_eV": 2.56, "onset_above_band_gap_eV": 0.35, "onset_of_direct_absorption_at_10_per_μm_eV": 3.36, "direct_absorption_at_589_nm_per_μm": 0, "efficiency_of_an_ideal_solar_cell_0.5_μm_thick_by_direct_absorption_percent": 10.7}, "ground_state": {"method": "r²SCAN", "program": "dft", "energy_above_hull_meV_per_atom": 4, "magnetic_order": "antiferromagnetic", "kind_of_order_is_decided_in_this_method": false}, "notes_on_the_results": {"notes": ["Spin–orbit coupling takes much of r²SCAN's gap, so this spectrum, which lacks it, may be far from the real one.", "Every transition is moved up by 0.89 eV, which makes the least direct gap 2.28 eV, as in HSE06. The band gap in HSE06 is 2.21 eV, and without phonons nothing is absorbed between the two.", "The transition across r²SCAN's least direct gap is forbidden or nearly so: its Kane energy 2|p|²/m is under 0.01 eV. The first transition at that point whose mean Kane energy is 1 eV or more lies 1.50 eV higher.", "Some polarisation reaches 1 per μm at 2.48 eV, and at 2.62 eV all of them do, a spread of 0.14 eV. The first polarisation lies nearly perpendicular to the ab plane and the last at 10° from a, 78° apart.", "Up to 9 eV, the mean ε₂, smoothed by 0.1 eV, has peaks of 21 at 4.6 eV and 6.1 at 7.9 eV.", "The mean index rises by 0.3241 from 656 to 486 nm, for an Abbe number of 6.8, which doesn't count, since the crystal absorbs at or near those wavelengths.", "Sunlight (AM1.5G) offers 10.5 mA/cm² above the band gap of 2.21 eV, of which a film 500 nm thick on a mirror, with no reflection at its front, absorbs 6.1 by direct transitions. With only the radiative loss of a perfect absorber with that gap, a film's efficiency would be 10.7%.", "The remaining notes are on the crystal's structure and ground state.", "Its orders lie further apart than couplings of spins could put them, mostly by their fillings of the 5f orbitals, so the order is in doubt."]}, "run_times": {"this_property": ["HSE06 single point with band energies, 2 runs (24 atoms, 18 k-points, bands at 10 k-points, spin-polarised): 19 to 30 min each on 32 vCPUs (Intel Xeon).", "PBEsol+U single point, 2 runs (24 atoms, 4 k-points, spin-polarised): 18 s to 1.7 min each on 4 vCPUs (Intel Xeon).", "PBEsol+U search for the lowest filling of the orbitals (24 atoms, 4 k-points, spin-polarised, light settings): 84 s on 4 vCPUs (Intel Xeon).", "r²SCAN single point with independent-particle optics, with its SCF unconverged (24 atoms, 80 k-points, 132 empty bands, spin-polarised): 11 min on 16 vCPUs (Intel Xeon).", "r²SCAN single point with independent-particle optics (24 atoms, 80 k-points, 132 empty bands, k·p interpolation between the k-points, spin-polarised): 58 min on 32 vCPUs (Intel Xeon).", "r²SCAN single point with independent-particle optics (24 atoms, 80 k-points, 1 k-point for the optics, 60 empty bands, spin-polarised): 30 min on 16 vCPUs (Intel Xeon).", "Together these used 68 vCPU-hours."]}}